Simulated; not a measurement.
{"formula": "Sc3Ti", "space_group": "Imm2", "property": "magnetic moments under pressure", "method": {"name": "r²SCAN, from cells of slightly less and more volume with the shape and atoms relaxed, at 0 K", "program": "dft", "known_error": "In our tests of r²SCAN on three strongly magnetic metals, the net moment's fall with pressure was within 12% of the measured one in two of them, but three times too small in YFe₂, and in 29 crystals whose d ln m/d ln V was 1 or more, another meta-GGA found no magnetic order in half, and typically differed by a factor of two in the rest."}, "notes": ["The remaining notes are on the crystal's structure and ground state.", "r²SCAN can give a metal moments that are too large, or that the real one lacks, and can choose the wrong order."], "caution": "The crystal's structure or ground state is in some doubt; see the notes after the results.", "values": {"log_moment_slope_with_log_volume": 1.05, "hydrostatic_bulk_modulus_GPa": 62.3}, "structure": {"cell": {"a": 3.249, "b": 10.292, "c": 5.516}, "sites": [["Sc", "2a", 0, 0, 0], ["Sc", "4d", 0, 0.2399, 0.3375], ["Ti", "2b", 0, 0.5, 0.0019]], "relaxed_in": "r²SCAN", "starting_structure": "a calculated one from the Alexandria database"}, "ground_state": {"method": "r²SCAN", "program": "dft", "energy_above_hull_meV_per_atom": 60, "magnetic_order": "antiferromagnetic"}, "notes_on_the_results": {"notes": ["With 2% less and more volume (steps of 0.02 in ln V), and the shape and atoms relaxed, in the same magnetic order, the pressure changes by +1.29 and −1.21 GPa, which is a bulk modulus of 62.3 GPa. Each 1% of volume changes a by 0.35%, b by 0.36% and c by 0.29%.", "The integral of the spin density's size, which is 0.81 μB per atom, changes by −2.20% when squeezed and by +2.02% when stretched, so d ln m/d ln V is 1.05.", "The remaining notes are on the crystal's structure and ground state.", "In its magnetic order, a distortion strains the crystal by up to 0.4%, which is averaged out in the structure that is given."]}, "run_times": {"this_property": ["r²SCAN relaxation in a fixed cell, 9 runs (8 atoms, 540 k-points, spin-polarised): from 83 s (1 step) to 7.4 min (3 steps) on 16 vCPUs (Intel Xeon), summing to 23 min."]}}